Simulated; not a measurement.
{"series": "Ions by the loss of SMe from Si(SMe)X3, in the gas", "what_changes": "the ligand X", "about": "These values are gathered from the members' own records, and the series may have further members that aren't given here. A pair of members is compared in the methods that have both. The methods disagree on it if two put it in opposite orders, each by more than any stated margin, and it's otherwise too close to tell if one is within that margin. Signs are counted likewise. A percentage is null where the mean size is within the margin. Agreement between methods doesn't show that they're right.", "quantities": [{"quantity": "the threshold at 0 K of dissociative attachment, with the electron on what is lost, in eV", "methods_and_checks": ["A threshold is the least energy that an electron has to bring for the parts at rest, with no barrier or resonance calculated, and a negative one means that the step gives out energy. Single points in PySCF, in a triple-zeta basis with diffuse functions (quadruple zeta for CCSD(T)), on ωB97X-D3(BJ) structures, with a shared spin–orbit shift and, unless the value is vertical, zero-point energy. A member may never have been made. Each ion has the lowest form that any start reached. Other isomers weren't searched for, and may lie lower. Thresholds of attachment aren't checked against measurements."], "members": [{"member": "e⁻ + SiH3(SMe) → SiH3 + SMe⁻ (X = H)", "ωB97M-V": 1.81, "PBE0-D3(BJ)": 1.78, "r²SCAN-D4": 1.68, "B2GP-PLYP-D3(BJ)": 1.8, "CCSD(T)": 1.75}, {"member": "e⁻ + SiMe3(SMe) → SiMe3 + SMe⁻ (X = Me)", "ωB97M-V": 2.12, "PBE0-D3(BJ)": 2.04, "r²SCAN-D4": 1.95, "B2GP-PLYP-D3(BJ)": 2.08, "CCSD(T)": 2.07}, {"member": "e⁻ + SiF3(SMe) → SiF3 + SMe⁻ (X = F)", "ωB97M-V": 2.26, "PBE0-D3(BJ)": 2.18, "r²SCAN-D4": 2.12, "B2GP-PLYP-D3(BJ)": 2.21, "CCSD(T)": 2.22}], "agreement": {"margin": 0.05, "all methods": {"on_each_member's_sign": {"agree": 3, "disagree": 0}, "on_each_pair's_order": {"agree": 3, "disagree": 0}}, "PBE0-D3(BJ) against ωB97M-V": {"on_each_member's_sign": {"agree": 3, "disagree": 0}, "on_each_pair's_order": {"agree": 3, "disagree": 0}, "mean_difference": -0.0633, "mean_absolute_difference_as_percent_of_the_mean_size": 3.1, "mean_absolute_difference_in_changes_between_members_as_percent_of_their_mean_size": 11.1}, "r²SCAN-D4 against ωB97M-V": {"on_each_member's_sign": {"agree": 3, "disagree": 0}, "on_each_pair's_order": {"agree": 3, "disagree": 0}, "mean_difference": -0.147, "mean_absolute_difference_as_percent_of_the_mean_size": 7.1, "mean_absolute_difference_in_changes_between_members_as_percent_of_their_mean_size": 8.9}, "B2GP-PLYP-D3(BJ) against ωB97M-V": {"on_each_member's_sign": {"agree": 3, "disagree": 0}, "on_each_pair's_order": {"agree": 3, "disagree": 0}, "mean_difference": -0.0333, "mean_absolute_difference_as_percent_of_the_mean_size": 1.6, "mean_absolute_difference_in_changes_between_members_as_percent_of_their_mean_size": 8.9}, "CCSD(T) against ωB97M-V": {"on_each_member's_sign": {"agree": 3, "disagree": 0}, "on_each_pair's_order": {"agree": 3, "disagree": 0}, "mean_difference": -0.05, "mean_absolute_difference_as_percent_of_the_mean_size": 2.4, "mean_absolute_difference_in_changes_between_members_as_percent_of_their_mean_size": 4.4}}}, {"quantity": "the threshold at 0 K of dissociative ionisation, in eV", "methods_and_checks": ["A threshold is the least energy that an electron has to bring for the parts at rest, with no barrier or resonance calculated, and a negative one means that the step gives out energy. Single points in PySCF, in a triple-zeta basis with diffuse functions (quadruple zeta for CCSD(T)), on ωB97X-D3(BJ) structures, with a shared spin–orbit shift and, unless the value is vertical, zero-point energy. A member may never have been made. Each ion has the lowest form that any start reached. Other isomers weren't searched for, and may lie lower. The check that follows covers only the members that are marked as within it. On 16 measured thresholds of dissociative ionisation (of halomethanes, three hydrides and three carbonyls), ωB97M-V is off by a mean of 0.25 eV (2.1%), which passes the limit of 3% that was set beforehand, as do its trends."], "members": [{"member": "e⁻ + SiH3(SMe) → SiH3⁺ + SMe + 2 e⁻ (X = H)", "ωB97M-V": 11.58, "PBE0-D3(BJ)": 11.69, "r²SCAN-D4": 11.72, "B2GP-PLYP-D3(BJ)": 11.54, "CCSD(T)": 11.65}, {"member": "e⁻ + SiMe3(SMe) → SiMe3⁺ + SMe + 2 e⁻ (X = Me)", "ωB97M-V": 9.97, "PBE0-D3(BJ)": 9.97, "r²SCAN-D4": 9.94, "B2GP-PLYP-D3(BJ)": 9.97, "CCSD(T)": 10.13}, {"member": "e⁻ + SiF3(SMe) → SiF3⁺ + SMe + 2 e⁻ (X = F)", "ωB97M-V": 13.06, "PBE0-D3(BJ)": 13.11, "r²SCAN-D4": 13.06, "B2GP-PLYP-D3(BJ)": 13.04, "CCSD(T)": 13.1}], "agreement": {"margin": 0.05, "all methods": {"on_each_member's_sign": {"agree": 3, "disagree": 0}, "on_each_pair's_order": {"agree": 3, "disagree": 0}}, "PBE0-D3(BJ) against ωB97M-V": {"on_each_member's_sign": {"agree": 3, "disagree": 0}, "on_each_pair's_order": {"agree": 3, "disagree": 0}, "mean_difference": 0.0533, "mean_absolute_difference_as_percent_of_the_mean_size": 0.5, "mean_absolute_difference_in_changes_between_members_as_percent_of_their_mean_size": 3.6}, "r²SCAN-D4 against ωB97M-V": {"on_each_member's_sign": {"agree": 3, "disagree": 0}, "on_each_pair's_order": {"agree": 3, "disagree": 0}, "mean_difference": 0.0367, "mean_absolute_difference_as_percent_of_the_mean_size": 0.5, "mean_absolute_difference_in_changes_between_members_as_percent_of_their_mean_size": 5.5}, "B2GP-PLYP-D3(BJ) against ωB97M-V": {"on_each_member's_sign": {"agree": 3, "disagree": 0}, "on_each_pair's_order": {"agree": 3, "disagree": 0}, "mean_difference": -0.02, "mean_absolute_difference_as_percent_of_the_mean_size": 0.2, "mean_absolute_difference_in_changes_between_members_as_percent_of_their_mean_size": 1.3}, "CCSD(T) against ωB97M-V": {"on_each_member's_sign": {"agree": 3, "disagree": 0}, "on_each_pair's_order": {"agree": 3, "disagree": 0}, "mean_difference": 0.09, "mean_absolute_difference_as_percent_of_the_mean_size": 0.8, "mean_absolute_difference_in_changes_between_members_as_percent_of_their_mean_size": 3.9}}}, {"quantity": "the threshold at 0 K of dissociative attachment, with the electron on what remains, in eV", "methods_and_checks": ["A threshold is the least energy that an electron has to bring for the parts at rest, with no barrier or resonance calculated, and a negative one means that the step gives out energy. Single points in PySCF, in a triple-zeta basis with diffuse functions (quadruple zeta for CCSD(T)), on ωB97X-D3(BJ) structures, with a shared spin–orbit shift and, unless the value is vertical, zero-point energy. A member may never have been made. Each ion has the lowest form that any start reached. Other isomers weren't searched for, and may lie lower. Thresholds of attachment aren't checked against measurements."], "members": [{"member": "e⁻ + SiH3(SMe) → SiH3⁻ + SMe (X = H)", "ωB97M-V": 2.16, "PBE0-D3(BJ)": 2.15, "r²SCAN-D4": 2.11, "B2GP-PLYP-D3(BJ)": 2.28, "CCSD(T)": 2.18}, {"member": "e⁻ + SiMe3(SMe) → SiMe3⁻ + SMe (X = Me)", "ωB97M-V": 3.0, "PBE0-D3(BJ)": 3.02, "r²SCAN-D4": 2.96, "B2GP-PLYP-D3(BJ)": 3.04, "CCSD(T)": 2.96}, {"member": "e⁻ + SiF3(SMe) → SiF3⁻ + SMe (X = F)", "ωB97M-V": 1.51, "PBE0-D3(BJ)": 1.59, "r²SCAN-D4": 1.66, "B2GP-PLYP-D3(BJ)": 1.62, "CCSD(T)": 1.64}], "agreement": {"margin": 0.05, "all methods": {"on_each_member's_sign": {"agree": 3, "disagree": 0}, "on_each_pair's_order": {"agree": 3, "disagree": 0}}, "PBE0-D3(BJ) against ωB97M-V": {"on_each_member's_sign": {"agree": 3, "disagree": 0}, "on_each_pair's_order": {"agree": 3, "disagree": 0}, "mean_difference": 0.03, "mean_absolute_difference_as_percent_of_the_mean_size": 1.6, "mean_absolute_difference_in_changes_between_members_as_percent_of_their_mean_size": 6.0}, "r²SCAN-D4 against ωB97M-V": {"on_each_member's_sign": {"agree": 3, "disagree": 0}, "on_each_pair's_order": {"agree": 3, "disagree": 0}, "mean_difference": 0.02, "mean_absolute_difference_as_percent_of_the_mean_size": 3.6, "mean_absolute_difference_in_changes_between_members_as_percent_of_their_mean_size": 13.4}, "B2GP-PLYP-D3(BJ) against ωB97M-V": {"on_each_member's_sign": {"agree": 3, "disagree": 0}, "on_each_pair's_order": {"agree": 3, "disagree": 0}, "mean_difference": 0.09, "mean_absolute_difference_as_percent_of_the_mean_size": 4.0, "mean_absolute_difference_in_changes_between_members_as_percent_of_their_mean_size": 5.4}, "CCSD(T) against ωB97M-V": {"on_each_member's_sign": {"agree": 3, "disagree": 0}, "on_each_pair's_order": {"agree": 3, "disagree": 0}, "mean_difference": 0.0367, "mean_absolute_difference_as_percent_of_the_mean_size": 2.8, "mean_absolute_difference_in_changes_between_members_as_percent_of_their_mean_size": 11.4}}}]}